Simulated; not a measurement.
{"formula": "C14H18Br2N2O2", "space_group": "P2_1/c", "property": "electric field gradients and quadrupole couplings", "method": {"name": "r²SCAN+rVV10", "program": "dft", "known_error": "In our tests on 74 crystals, 83 quadrupole couplings of various elements lay typically 10% from the measured ones, and within 25% four times in five, though small ones can be far off."}, "notes": ["The gradients are for atoms at rest. Vzz is the tensor's principal value of largest size. A coupling is the size of eQVzz/h, for the isotope's tabulated quadrupole moment Q (Stone, IAEA, INDC(NDS)-0833, 2021). A site's number counts its element's sites in the structure's order.", "Our tests had no ²H, and no ¹⁴N in a molecule. Where water or a CH₃, NH₃ or NH₄ group turns, a measured coupling is an average, and can be far smaller.", "The remaining notes are on the crystal's structure and ground state.", "In a crystal of molecules, the gap in r²SCAN+rVV10 was typically 35 to 45% narrower than by G₀W₀ in our tests."], "values": {"sites": {"C1": {"Vzz_1e21_V_per_m2": 2.62, "asymmetry": 0.26}, "C2": {"Vzz_1e21_V_per_m2": 2.44, "asymmetry": 0.23}, "C3": {"Vzz_1e21_V_per_m2": -2.87, "asymmetry": 0.09}, "C4": {"Vzz_1e21_V_per_m2": 3.29, "asymmetry": 0.52}, "C5": {"Vzz_1e21_V_per_m2": 1.21, "asymmetry": 0.2}, "C6": {"Vzz_1e21_V_per_m2": 4.79, "asymmetry": 0.26}, "C7": {"Vzz_1e21_V_per_m2": 1.26, "asymmetry": 0.34}, "H1": {"Vzz_1e21_V_per_m2": 2.91, "asymmetry": 0.06, "isotope": "2H", "quadrupole_coupling_size_MHz": 0.201, "highest_NQR_line_MHz": 0.154}, "H2": {"Vzz_1e21_V_per_m2": 2.83, "asymmetry": 0.08, "isotope": "2H", "quadrupole_coupling_size_MHz": 0.196, "highest_NQR_line_MHz": 0.151}, "H3": {"Vzz_1e21_V_per_m2": 3.15, "asymmetry": 0.21, "isotope": "2H", "quadrupole_coupling_size_MHz": 0.218, "highest_NQR_line_MHz": 0.175}, "H4": {"Vzz_1e21_V_per_m2": 2.73, "asymmetry": 0.04, "isotope": "2H", "quadrupole_coupling_size_MHz": 0.189, "highest_NQR_line_MHz": 0.144}, "H5": {"Vzz_1e21_V_per_m2": 2.83, "asymmetry": 0.05, "isotope": "2H", "quadrupole_coupling_size_MHz": 0.195, "highest_NQR_line_MHz": 0.149}, "H6": {"Vzz_1e21_V_per_m2": 2.77, "asymmetry": 0.05, "isotope": "2H", "quadrupole_coupling_size_MHz": 0.192, "highest_NQR_line_MHz": 0.146}, "H7": {"Vzz_1e21_V_per_m2": 2.78, "asymmetry": 0.05, "isotope": "2H", "quadrupole_coupling_size_MHz": 0.192, "highest_NQR_line_MHz": 0.146}, "H8": {"Vzz_1e21_V_per_m2": 2.8, "asymmetry": 0.04, "isotope": "2H", "quadrupole_coupling_size_MHz": 0.194, "highest_NQR_line_MHz": 0.147}, "H9": {"Vzz_1e21_V_per_m2": 2.77, "asymmetry": 0.03, "isotope": "2H", "quadrupole_coupling_size_MHz": 0.192, "highest_NQR_line_MHz": 0.145}, "O": {"Vzz_1e21_V_per_m2": -15.6, "asymmetry": 0.21, "isotope": "17O", "quadrupole_coupling_size_MHz": 9.65, "highest_NQR_line_MHz": 2.87}, "N": {"Vzz_1e21_V_per_m2": -6.94, "asymmetry": 0.36, "isotope": "14N", "quadrupole_coupling_size_MHz": 3.43, "highest_NQR_line_MHz": 2.88}, "Br": {"Vzz_1e21_V_per_m2": 69.9, "asymmetry": 0.04, "Vzz_axis": "towards a neighbouring C", "isotope": "79Br", "quadrupole_coupling_size_MHz": 522, "highest_NQR_line_MHz": 261}}}, "structure": {"cell": {"a": 13.785, "b": 6.329, "c": 9.128, "beta": 105.69}, "sites": [["C", "4e", 0.0189, 0.1974, 0.0708], ["C", "4e", 0.0593, 0.5724, 0.41], ["C", "4e", 0.0793, 0.1248, 0.9807], ["C", "4e", 0.2201, 0.1244, 0.5578], ["C", "4e", 0.2973, 0.5302, 0.8552], ["C", "4e", 0.3149, 0.0485, 0.5165], ["C", "4e", 0.3718, 0.61, 0.1303], ["H", "4e", 0.0321, 0.1492, 0.6243], ["H", "4e", 0.1059, 0.6282, 0.3395], ["H", "4e", 0.1861, 0.1902, 0.8682], ["H", "4e", 0.2539, 0.6772, 0.8424], ["H", "4e", 0.2573, 0.0821, 0.2699], ["H", "4e", 0.3264, 0.7537, 0.1175], ["H", "4e", 0.3696, 0.5655, 0.834], ["H", "4e", 0.3849, 0.5532, 0.2465], ["H", "4e", 0.4432, 0.649, 0.1074], ["O", "4e", 0.2021, 0.0647, 0.6759], ["N", "4e", 0.1609, 0.2404, 0.9574], ["Br", "4e", 0.4025, 0.1894, 0.039]], "relaxed_in": "r²SCAN+rVV10", "starting_structure": "a measured one from the Crystallography Open Database"}, "ground_state": {"method": "r²SCAN+rVV10", "program": "dft", "energy_above_hull_meV_per_atom": 199, "magnetic_order": "none"}, "notes_on_the_results": {"notes": ["Among the atoms of Br, Vzz lies along 2 different directions.", "By Löwdin's projections, Br's p orbital along the axis of Vzz holds 1.26 electrons, and the two across it 1.96 each on average. These counts move charge from anions to cations, so they compare only between sites with like neighbours, and to about 0.03 electron. In our tests such counts followed large changes of a gradient, but not always those of about 10%.", "The remaining notes are on the crystal's structure and ground state.", "Its volume ends 7% smaller than in the measured structure from which it began. The calculation leaves out thermal and zero-point expansion."]}, "run_times": {"this_property": ["r²SCAN+rVV10 single point with electric field gradients (76 atoms, 48 k-points): 37 s on 16 vCPUs (Intel Xeon).", "r²SCAN+rVV10 single point (76 atoms, 48 k-points): 35 s on 16 vCPUs (AMD EPYC).", "Together these used 19 vCPU-minutes."]}}